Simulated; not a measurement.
{"formula": "Mn3RuPt12", "space_group": "P4/mmm", "property": "Mössbauer parameters", "of": {"nucleus": "99Ru"}, "method": {"name": "r²SCAN", "program": "dft", "known_error": "In our tests its isomer shifts missed 11 measured ones by 0.06 mm/s on average, of a range of 1.9."}, "notes": ["The parameters are for atoms at rest. Velocities are for the γ ray of 89.4 keV. The coupling is eQVzz, for the excited level's tabulated quadrupole moment Q of +231 mb (Stone, IAEA, INDC(NDS)-0833, 2021).", "The hyperfine field rests on the calculated magnetic order, leaves out its orbital and dipolar parts, which can be as large, and isn't given as a value. In our tests on two oxides, with parallel spins, it was 0.9 and 2.9 times the measured one.", "The isomer shift is against Ru metal, from the density at the nucleus by a straight line that is fitted to the measured shifts of 11 sites. Four of those are complex ions, which we calculated in salts of our own choice. We haven't compared this nucleus's calculated couplings with measured ones.", "Spin–orbit coupling is left out, which can move the gradients at and beside Pt. In our tests it moved some heavy elements' by next to nothing, and Bi's in Bi₂Se₃ by over half.", "The gradients are those of the magnetic state, whose order, uneven filling of the orbitals or slight distortion can give a site a gradient or an asymmetry that the structure's symmetry forbids.", "The remaining notes are on the crystal's structure and ground state.", "The magnetic orders were compared without spin–orbit coupling, which is strong on Ru, and can change which is lowest.", "r²SCAN can give a metal moments that are too large, or that the real one lacks, and can choose the wrong order."], "caution": "Some of these results are doubtful; see the notes after them.", "structure": {"cell": {"a": 3.913, "c": 15.709}, "sites": [["Mn", "1a", 0, 0, 0], ["Mn", "2g", 0, 0, 0.2471], ["Ru", "1b", 0, 0, 0.5], ["Pt", "1c", 0.5, 0.5, 0], ["Pt", "1d", 0.5, 0.5, 0.5], ["Pt", "2h", 0.5, 0.5, 0.2494], ["Pt", "4i", 0, 0.5, 0.1244], ["Pt", "4i", 0, 0.5, 0.3745]], "relaxed_in": "r²SCAN", "starting_structure": "a calculated one from the Alexandria database"}, "values": {"sites": {"Ru": {"isomer_shift_mm_per_s": -0.43, "quadrupole_coupling_mm_per_s": 0.11, "Vzz_1e21_V_per_m2": 1.44, "asymmetry": 0, "Vzz_axis": "along c", "contact_hyperfine_field_T": null}}}, "ground_state": {"method": "r²SCAN", "program": "dft", "energy_above_hull_meV_per_atom": 19, "magnetic_order": "ferromagnetic"}, "notes_on_the_results": {"notes": ["At Ru, a coarser mesh of k-points changes the quadrupole coupling by 0.02 mm/s.", "At Ru the calculation gives a contact hyperfine field of −52.5 T, counted as positive along the crystal's net spin moment.", "By Löwdin's projections, Ru's d orbitals hold 7.07 electrons, and dxy + dx²−y² − (dxz + dyz)/2 − dz² is +0.07, with z along the axis of Vzz. These counts move charge from anions to cations, so they compare only between sites with like neighbours, and to about 0.03 electron. A positive imbalance makes Vzz more positive, but uneven p orbitals, which aren't counted, often outweigh it."]}, "run_times": {"this_property": ["r²SCAN single point with electric field gradients, 2 runs (16 atoms, spin-polarised): 75 s (392 k-points) and 2.1 min (768 k-points) on 16 vCPUs (Intel Xeon).", "r²SCAN single point (16 atoms, 864 k-points, spin-polarised): 77 s on 16 vCPUs (AMD EPYC).", "Together these used 74 vCPU-minutes."]}}